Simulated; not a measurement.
{"formula": "Sb2Te", "space_group": "P-3m1", "property": "dilute substitutional solute", "of": {"solute": "Zr"}, "method": {"name": "r²SCAN+rVV10 supercell, relaxed in a fixed cell and corrected for its strain", "program": "dft", "known_error": "In pure non-magnetic metals, plain r²SCAN missed 22 measured heats of solution by 0.13 eV on average and up to 0.5, 32 changes of volume by 0.6 Å³ and up to 3.8, with transition metals' the worst, and 18 bindings with a vacancy by 0.07 eV and up to 0.2, and all three heats at saturation were 0.3 to 0.7 eV too high; no compound was checked."}, "notes": ["One atom of Zr took the place of one of Sb or Te in a supercell of 63 atoms that repeats every 11.4 Å, and the atoms were relaxed in the fixed cell. Each of five unlike sites was calculated.", "An element's sites are numbered in the order in which the structure lists them.", "The values leave out spin–orbit coupling."], "caution": "Some of these results are doubtful; see the notes after them.", "values": {"replaces": "Sb", "site": ["Sb", "2d", "1/3", "2/3", 0.11], "heat_of_solution_from_its_element_eV": -1.75, "chemical_potential_of_the_replaced_atom_for_that_heat_from_its_element_eV": 0.0, "heat_of_solution_at_saturation_eV": 0.99, "change_of_volume_Å3_per_solute_atom": -1.8}, "structure": {"cell": {"a": 4.31, "c": 17.787}, "sites": [["Sb", "2c", 0, 0, 0.3489], ["Sb", "2d", "1/3", "2/3", 0.11], ["Sb", "2d", "1/3", "2/3", 0.4343], ["Te", "1a", 0, 0, 0], ["Te", "2d", "1/3", "2/3", 0.7948]], "relaxed_in": "r²SCAN+rVV10", "starting_structure": "a calculated one from the Materials Project"}, "ground_state": {"method": "r²SCAN+rVV10", "program": "dft", "energy_above_hull_meV_per_atom": 6, "magnetic_order": "none"}, "notes_on_the_results": {"notes": ["Its heat of solution on Sb2 is −1.75 eV, counted from ω-Zr (space group P6/mmm, lower in r²SCAN+rVV10 than its usual form), so dissolving it gives off heat. That is for the growth of the host that favours the solute most, with a chemical potential, counted from the element at 0 K, of 0.00 eV for Sb, in equilibrium with elemental Sb. The heat would be 0.03 eV on Sb1, 0.26 eV on Te2, 0.28 eV on Sb3 and 0.73 eV on Te1, in the growth that favours each. At saturation the heat on Sb2 is 0.99 eV, with chemical potentials, counted from the elements at 0 K, of −2.74 eV for Zr and 0.00 eV for Sb, in equilibrium with elemental Sb, solid Sb₈Te₉ and solid ZrTe₂ from the Materials Project. The higher the heat at saturation, the less dissolves.", "With the Zr on Sb2, relaxing moves the nearest atoms: 6 Te by 0.16 Å inwards on average. The Zr ends 0.17 Å off the site, and as nearest neighbours has 6 Te at 2.93 Å. By the cell's stress and the host's bulk modulus, each atom of Zr would shrink the crystal by 1.8 Å³, or 6% of a mean atom's volume. The solute is set against the supercell relaxed without it, which lies 0.02 eV above the undistorted crystal. The Zr has next to no moment.", "On Sb1 the Zr would change the volume by −7.6 Å³, ends 0.71 Å off the site, and has 3 Te at 2.95 Å and 3 Sb at 3.02 Å. On Te2 it would change the volume by −12.5 Å³, ends 1.24 Å off the site, and has 6 Sb at 2.88 to 3.10 Å. On Sb3 it would change the volume by −10.2 Å³, ends 0.96 Å off the site, and has 6 Sb at 2.94 to 3.02 Å. On Te1 it would change the volume by −16.1 Å³, ends 1.39 Å off the site, and has 6 Sb at 2.92 to 3.24 Å and 3 Te at 3.10 to 3.18 Å.", "No site between the atoms was calculated. Each cell was relaxed again after the Zr had been pushed 0.3 Å off its place, so that no symmetry could hold it. That lowered the cell's energy by 1.59 eV for the lone Zr on Te1, and the results above are for that form. A lower form may still have been missed. Zero-point motion and the entropy of vibrations are left out.", "Only the neutral solute was calculated. The host's bands only touch or overlap slightly, so the real crystal may have a gap, and a charged solute may then cost less.", "The remaining notes are on the crystal's structure and ground state.", "The ground state's bands, in r²SCAN+rVV10, touch or overlap only slightly, and that functional can close a real gap."]}, "run_times": {"this_property": ["Choice of a supercell: 4 s on 16 vCPUs (Intel Xeon).", "r²SCAN+rVV10 single point, 3 runs (9 atoms, 168 k-points): 12 to 13 s each on 4 vCPUs (AMD EPYC), summing to 38 s.", "r²SCAN+rVV10 single point, 18 runs (63 atoms): from 39 s (24 k-points) to 2.3 min (9 k-points, spin-polarised) on 16 vCPUs (AMD EPYC), summing to 21 min.", "r²SCAN+rVV10 relaxation in a fixed cell, 16 runs (63 atoms, 9 k-points): from 48 s (5 steps) to 2.6 min (11 steps) on 16 vCPUs (AMD EPYC), summing to 24 min.", "Together these used 12 vCPU-hours.", "Its runs, timed or not, include those on the perfect crystal, but not any shared ones behind its elements' energies and its competing phases."]}}